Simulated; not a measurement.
{"formula": "ZnFe2F6", "space_group": "P4_2/mnm", "property": "band gap and magnetic moments under pressure", "method": {"name": "r²SCAN+U (U = 2.5 eV on Fe), from cells of slightly less and more volume with the shape and atoms relaxed, at 0 K", "program": "dft", "known_error": "In our tests of r²SCAN on nine mostly stiff crystals without moments, the gap's dE/d ln V was on average 1.0 eV from the measured one and its dE/dP 7 meV per GPa, though a soft crystal's error per GPa can be many times that, and those tests say nothing of a magnet's slopes."}, "notes": ["The remaining notes are on the crystal's structure and ground state.", "In our tests on five chlorides and bromides, the gap in r²SCAN with a U was up to 1.5 eV too narrow. We have tested no fluoride, whose gap may be several eV too narrow.", "r²SCAN+U can choose the wrong magnetic order, or give one to a crystal that really has none."], "values": {"gap_slope_with_pressure_meV_per_GPa": 17.1, "gap_slope_with_log_volume_eV": -1.92, "least_direct_gap_slope_with_log_volume_eV": -1.92, "log_moment_slope_with_log_volume": 0.05, "hydrostatic_bulk_modulus_GPa": 113}, "structure": {"cell": {"a": 4.701, "c": 9.768}, "sites": [["Zn", "2a", 0, 0, 0], ["Fe", "4e", 0, 0, 0.3336], ["F", "4f", 0.2987, 0.2987, 0], ["F", "8j", 0.3022, 0.3022, 0.3373]], "relaxed_in": "r²SCAN+U (U = 2.5 eV on Fe)", "starting_structure": "a calculated one from the Alexandria database"}, "ground_state": {"method": "r²SCAN+U", "program": "dft", "energy_above_hull_meV_per_atom": 4, "band_gap_eV": 2.52, "magnetic_order": "antiferromagnetic"}, "notes_on_the_results": {"notes": ["With 2% less and more volume (steps of 0.02 in ln V), and the shape and atoms relaxed, in the same magnetic order, the pressure changes by +2.35 and −2.15 GPa, which is a bulk modulus of 113 GPa. Each 1% of volume changes a by 0.40% and c by 0.19%.", "The r²SCAN+U gap changes by +40 meV when squeezed and by −37 meV when stretched, so dE/d ln V is −1.92 eV and dE/dP is 17.1 meV per GPa.", "The gap stays direct, so the least direct gap has nearly the same slope.", "The integral of the spin density's size, which is 0.87 μB per atom, changes by −0.09% when squeezed and by +0.09% when stretched, so d ln m/d ln V is 0.05."]}, "run_times": {"this_property": ["r²SCAN+U relaxation in a fixed cell, 5 runs (18 atoms, 192 k-points, spin-polarised): from 13 s (2 steps) to 35 s (4 steps) on 16 vCPUs (AMD EPYC), summing to 2.0 min.", "r²SCAN+U single point with band energies, 3 runs (18 atoms, 192 k-points, spin-polarised): from 15 s to 22 s (both of those: bands at 30 k-points) on 16 vCPUs (AMD EPYC), summing to 56 s.", "Together these used 47 vCPU-minutes."]}}